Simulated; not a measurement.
{"material": "amorphous SiO₂/largely crystalline HfO₂ with an oxide layer of 50% Ga and 50% In", "family": "dipole layers between amorphous silica and largely crystalline hafnia", "design": {"dopant": "Ga", "codopant": "In", "share": 50}, "added_cations_1e14_per_cm2": {"Ga": 3.63, "In": 3.63}, "method": "Learned potentials made this structure. NEP89 quenched the two films, and PET-MAD relaxed them, and then, with every mass set to 25 u, melted the middle of the stack at 5000 K, held it at 3200 K for 4.5 ps, cooled it to 1400 K in 9 ps and then to 100 K, and relaxed it. r²SCAN at 500 eV (PAW, Γ point, dipole correction) then relaxed it for up to 12 steps, towards 0.12 eV/Å. Atoms tagged 0 stayed where the potentials put them, and those tagged 2 moved as one body. The undoped stacks' and crystalline oxides' values were calculated beforehand in the DFT code, with the same PAW files. A threshold shift is the vacuum step of a blank, which is the same stack with a layer of HfO₂, less this stack's.", "check_against_measurements": "This method missed its check: for six elements, differences between mean shifts were 0.32 V off, where 0.25 was allowed and predicting no change gives 0.44. That supports a large change's direction, and not its size. The other quantities are unchecked. No measured shift was compared for Ga. No measured shift was compared for In.", "limits": "There is no silicon channel, gate metal or fixed charge, and the layer was put at the interface by hand. The potentials have no explicit long-range electrostatics. PET-MAD's energies favour large dipoles more than r²SCAN's do, so it probably exaggerates differences between layers. The slab's free faces can set its gap. The melt's height is fixed by an assumed volume for each oxide, which the added thickness mostly repeats.", "note": "This is one small glass. Its step scatters from glass to glass by 0.6 to 1.2 V, depending on the layer, so only the mean of many is a prediction. A state's shares are as the DFT code divides it among the atoms, and another division would give other shares.", "zero_of_the_shifts": "The blank only adds HfO₂ to HfO₂, which should shift nothing, yet its vacuum step lies 0.26 ± 0.05 V from that of the stack with no layer, for an unknown cause. So the zero of these shifts is unsure by about that much, and those from the blank were mostly more negative than the measured ones. This layer's mean shift is negative from the blank and positive from the stack with no layer, so the calculation doesn't show which way it moves a threshold.", "threshold_shift_of_all_cells_V": {"mean": -0.091, "standard_error": 0.069, "cells": 128, "mean_from_the_stack_with_no_layer": 0.173}, "r2SCAN": {"vacuum_step_hafnia_less_silica_eV": -0.455, "slab_gap_eV": 1.923, "highest_filled_state_shares": {"O": 0.95, "Si": 0.01, "Hf": 0.0, "In": 0.01, "Ga": 0.02}, "lowest_empty_state_shares": {"O": 0.49, "Si": 0.05, "Hf": 0.01, "In": 0.44, "Ga": 0.02}, "threshold_shift_V": -0.552, "largest_force_left_eV_per_angstrom": 0.087, "dopants": {"Ga": {"effective_coordination_number": 4.03, "oxygen_bond_angstrom": 1.876, "share_of_its_oxygens_on_Si": 0.53, "share_of_its_oxygens_on_Hf": 0.4}, "In": {"effective_coordination_number": 4.49, "oxygen_bond_angstrom": 2.118, "share_of_its_oxygens_on_Si": 0.35, "share_of_its_oxygens_on_Hf": 0.65}}, "Si_O_Si_bridges": 41, "oxygens_on_one_Si": 14, "O_O_bonds": 0}, "structure_from_the_learned_potentials": {"cell_angstrom": [10.5, 10.5, 29.0], "elements": "O Si O Si O O O O O O Si O Si O O O O Si O Si O O O Si O O Si O O O O Si Si Si O O Si O Si O O O O O O O Si Si Si O Si O Si Si O Si O O O O Si O Si Si O O O O O O Si O O Hf O O Hf Hf Hf Hf O Hf O O Hf O Hf Hf Hf Hf O Hf O O O Hf O O Hf Hf O O O O O O O O O O O Hf Hf O O O O O Hf O Hf Hf O Hf Hf O O O Hf O O O O O O O Hf O O O O O O O O O In O O In In Ga Ga O O O In O Ga O O O Ga O", "tags": "01110011101001001010010001100110000011100011000111010000011110111111101121121222211212222111122112211222212212121121222121121112222112111112121111111111111111111111", "positions_angstrom": [[3.092, 1.121, 7.854], [8.678, 9.68, 10.364], [6.517, 8.016, 12.252], [5.177, 9.002, 12.158], [2.183, 6.984, 6.062], [3.866, 6.94, 8.103], [1.797, 2.108, 9.999], [9.73, 8.676, 9.542], [2.835, 0.552, 11.759], [9.058, 6.115, 8.772], [2.755, 9.669, 10.906], [5.565, 9.463, 7.695], [1.804, 0.98, 8.819], [0.149, 6.591, 10.877], [3.583, 2.873, 6.04], [0.832, 9.074, 6.701], [8.983, 3.111, 11.06], [8.568, 6.41, 7.261], [2.043, 10.017, 9.504], [7.041, 9.083, 8.257], [3.903, 4.361, 8.337], [9.806, 6.623, 14.056], [1.005, 6.893, 8.374], [4.42, 4.039, 6.822], [9.868, 6.897, 6.372], [6.16, 4.246, 12.261], [6.364, 0.941, 13.429], [9.535, 0.22, 5.693], [8.294, 2.97, 8.322], [9.862, 1.169, 12.817], [4.261, 9.012, 10.821], [8.001, 0.454, 6.226], [0.483, 0.132, 6.428], [3.167, 1.306, 6.249], [6.786, 10.088, 5.488], [8.024, 4.979, 6.639], [1.75, 6.831, 11.393], [6.516, 2.793, 10.082], [9.16, 2.948, 15.431], [7.524, 7.674, 7.503], [7.779, 2.079, 6.047], [0.487, 0.898, 7.874], [7.232, 9.064, 9.861], [8.974, 3.416, 13.843], [7.997, 10.326, 7.755], [5.934, 3.531, 7.029], [3.774, 6.914, 6.459], [8.078, 2.402, 9.862], [2.693, 2.174, 11.413], [1.871, 8.443, 11.511], [7.532, 3.424, 6.971], [1.247, 5.003, 15.085], [3.947, 5.738, 9.21], [5.308, 9.598, 6.098], [4.627, 8.132, 5.747], [0.841, 7.464, 6.85], [4.285, 0.281, 5.681], [5.514, 1.937, 14.395], [5.485, 0.066, 12.414], [8.965, 9.198, 11.952], [8.878, 2.42, 12.547], [4.343, 5.45, 5.995], [10.221, 7.103, 9.387], [5.482, 3.796, 10.897], [5.219, 5.274, 10.135], [1.728, 6.272, 12.899], [4.114, 2.906, 11.048], [2.776, 6.111, 10.358], [9.434, 9.646, 15.298], [1.712, 0.873, 5.616], [0.951, 6.461, 14.319], [4.389, 8.317, 13.438], [3.782, 3.062, 21.506], [6.649, 10.243, 19.064], [2.189, 4.64, 19.952], [8.982, 8.309, 23.46], [1.085, 8.245, 17.217], [10.279, 3.057, 23.088], [2.368, 8.31, 21.987], [5.031, 3.058, 23.09], [6.502, 10.058, 21.698], [1.384, 1.558, 17.062], [9.222, 4.415, 16.197], [9.031, 6.557, 21.502], [9.657, 10.244, 19.3], [8.982, 1.311, 23.46], [10.279, 6.557, 23.088], [10.28, 10.057, 23.089], [7.616, 1.308, 21.984], [0.554, 5.077, 17.067], [3.046, 8.966, 17.353], [3.326, 6.323, 19.346], [7.283, 10.363, 14.23], [9.031, 10.057, 21.503], [3.733, 8.311, 23.464], [8.113, 6.246, 15.87], [10.075, 4.968, 18.969], [3.732, 4.814, 23.464], [2.366, 4.811, 21.988], [6.14, 4.993, 18.21], [5.087, 8.964, 19.06], [0.923, 4.808, 23.51], [3.732, 1.311, 23.463], [8.982, 4.81, 23.461], [1.254, 6.56, 21.699], [10.376, 1.662, 18.954], [9.033, 3.058, 21.502], [6.176, 8.307, 23.508], [2.411, 1.451, 19.961], [6.504, 3.057, 21.699], [10.299, 8.26, 19.044], [5.03, 10.057, 23.089], [3.421, 10.061, 19.255], [2.592, 8.254, 19.886], [6.175, 1.308, 23.511], [1.874, 6.414, 17.866], [1.253, 3.058, 21.701], [1.254, 10.06, 21.7], [7.617, 4.808, 21.985], [7.917, 0.994, 19.922], [2.366, 1.309, 21.989], [8.838, 6.754, 19.246], [1.463, 3.416, 17.895], [7.616, 8.308, 21.985], [4.046, 2.699, 19.378], [6.032, 10.474, 16.915], [7.985, 1.958, 15.897], [3.782, 10.059, 21.505], [5.03, 6.557, 23.088], [6.503, 6.558, 21.698], [3.782, 6.561, 21.504], [7.502, 5.094, 19.765], [8.353, 10.067, 17.832], [0.924, 8.308, 23.512], [0.069, 2.242, 15.749], [5.101, 1.03, 19.642], [0.449, 3.366, 19.726], [7.252, 6.119, 13.878], [3.328, 1.141, 17.799], [0.924, 1.307, 23.512], [3.991, 4.654, 14.542], [6.175, 4.807, 23.51], [7.76, 8.492, 19.862], [4.676, 4.681, 19.607], [4.74, 6.476, 17.909], [1.398, 7.668, 15.284], [5.904, 4.123, 14.254], [7.496, 6.614, 17.75], [8.577, 0.79, 10.12], [8.496, 7.165, 12.538], [4.739, 1.658, 16.325], [9.168, 10.216, 13.622], [5.823, 7.344, 13.972], [5.247, 3.129, 17.733], [0.778, 10.213, 17.724], [7.358, 1.83, 12.55], [5.007, 8.367, 16.988], [9.911, 6.79, 16.926], [2.584, 3.562, 14.305], [6.663, 4.834, 16.108], [2.739, 2.161, 15.557], [2.038, 2.954, 12.655], [7.926, 0.083, 16.084], [6.438, 7.755, 15.639]]}, "structure_after_r2SCAN": {"cell_angstrom": [10.5, 10.5, 29.0], "elements": "O Si O Si O O O O O O Si O Si O O O O Si O Si O O O Si O O Si O O O O Si Si Si O O Si O Si O O O O O O O Si Si Si O Si O Si Si O Si O O O O Si O Si Si O O O O O O Si O O Hf O O Hf Hf Hf Hf O Hf O O Hf O Hf Hf Hf Hf O Hf O O O Hf O O Hf Hf O O O O O O O O O O O Hf Hf O O O O O Hf O Hf Hf O Hf Hf O O O Hf O O O O O O O Hf O O O O O O O O O In O O In In Ga Ga O O O In O Ga O O O Ga O", "tags": "01110011101001001010010001100110000011100011000111010000011110111111101121121222211212222111122112211222212212121121222121121112222112111112121111111111111111111111", "positions_angstrom": [[3.092, 1.121, 7.854], [8.724, 9.666, 10.31], [6.642, 7.828, 12.054], [5.313, 8.83, 12.022], [2.183, 6.984, 6.062], [3.866, 6.94, 8.103], [1.798, 2.089, 10.001], [9.747, 8.679, 9.437], [2.957, 0.521, 11.696], [9.058, 6.115, 8.772], [2.838, 9.637, 10.853], [5.565, 9.463, 7.695], [1.804, 0.98, 8.819], [0.14, 6.631, 10.873], [3.583, 2.873, 6.04], [0.832, 9.074, 6.701], [9.057, 3.091, 10.974], [8.568, 6.41, 7.261], [2.075, 10.006, 9.479], [7.041, 9.083, 8.257], [3.903, 4.361, 8.337], [9.961, 6.534, 14.007], [1.005, 6.893, 8.374], [4.42, 4.039, 6.822], [9.868, 6.897, 6.372], [6.238, 4.167, 12.17], [6.547, 0.778, 13.27], [9.535, 0.22, 5.693], [8.294, 2.97, 8.322], [10.039, 1.107, 12.633], [4.312, 8.917, 10.733], [8.001, 0.454, 6.226], [0.483, 0.132, 6.428], [3.167, 1.306, 6.249], [6.786, 10.088, 5.488], [8.024, 4.979, 6.639], [1.782, 6.835, 11.353], [6.53, 2.738, 10.023], [9.355, 2.804, 15.316], [7.524, 7.674, 7.503], [7.779, 2.079, 6.047], [0.487, 0.898, 7.874], [7.257, 9.065, 9.847], [9.107, 3.302, 13.743], [7.997, 10.326, 7.755], [5.934, 3.531, 7.029], [3.774, 6.914, 6.459], [8.1, 2.37, 9.837], [2.753, 2.142, 11.373], [1.918, 8.439, 11.475], [7.532, 3.424, 6.971], [1.438, 4.892, 14.962], [3.947, 5.738, 9.21], [5.308, 9.598, 6.098], [4.627, 8.132, 5.747], [0.841, 7.464, 6.85], [4.285, 0.281, 5.681], [5.673, 1.768, 14.216], [5.678, -0.11, 12.258], [9.072, 9.14, 11.853], [9.023, 2.338, 12.432], [4.343, 5.45, 5.995], [10.22, 7.11, 9.36], [5.513, 3.764, 10.828], [5.234, 5.27, 10.11], [1.826, 6.207, 12.809], [4.144, 2.885, 10.952], [2.759, 6.09, 10.306], [9.685, 9.585, 15.137], [1.712, 0.873, 5.616], [1.102, 6.362, 14.253], [4.557, 8.134, 13.306], [4.08, 2.878, 21.283], [6.906, 10.06, 18.872], [2.508, 4.427, 19.724], [9.281, 8.124, 23.237], [1.387, 8.07, 17.138], [10.578, 2.873, 22.865], [2.666, 8.125, 21.764], [5.33, 2.873, 22.867], [6.801, 9.873, 21.475], [1.603, 1.39, 16.855], [9.46, 4.256, 16.09], [9.33, 6.372, 21.28], [9.918, 10.056, 19.107], [9.28, 1.126, 23.237], [10.578, 6.372, 22.865], [10.579, 9.872, 22.866], [7.915, 1.123, 21.762], [0.79, 4.906, 16.965], [3.339, 8.794, 17.139], [3.622, 6.134, 19.142], [7.5, 10.241, 14.068], [9.33, 9.872, 21.28], [4.032, 8.126, 23.241], [8.36, 6.091, 15.674], [10.37, 4.789, 18.848], [4.031, 4.63, 23.241], [2.665, 4.626, 21.766], [6.414, 4.809, 18.004], [5.352, 8.778, 18.86], [1.222, 4.623, 23.288], [4.031, 1.126, 23.24], [9.281, 4.625, 23.238], [1.553, 6.375, 21.476], [10.605, 1.491, 18.722], [9.331, 2.874, 21.279], [6.474, 8.122, 23.285], [2.656, 1.297, 19.74], [6.803, 2.873, 21.476], [10.58, 8.087, 18.899], [5.329, 9.872, 22.866], [3.682, 9.892, 19.025], [2.853, 8.07, 19.648], [6.474, 1.123, 23.288], [2.16, 6.213, 17.689], [1.552, 2.874, 21.478], [1.552, 9.875, 21.477], [7.916, 4.623, 21.762], [8.185, 0.813, 19.708], [2.665, 1.125, 21.766], [9.103, 6.578, 19.012], [1.702, 3.227, 17.699], [7.915, 8.124, 21.762], [4.288, 2.551, 19.163], [6.286, 10.292, 16.722], [8.176, 1.82, 15.781], [4.08, 9.874, 21.282], [5.329, 6.372, 22.866], [6.801, 6.373, 21.475], [4.081, 6.376, 21.281], [7.794, 4.912, 19.532], [8.612, 9.868, 17.638], [1.223, 8.124, 23.289], [0.265, 2.073, 15.555], [5.341, 0.862, 19.394], [0.714, 3.14, 19.548], [7.486, 5.951, 13.681], [3.543, 0.95, 17.569], [1.223, 1.123, 23.289], [4.206, 4.614, 14.374], [6.474, 4.622, 23.287], [8.041, 8.31, 19.646], [4.984, 4.506, 19.417], [4.999, 6.278, 17.686], [1.599, 7.556, 15.191], [6.093, 3.936, 14.151], [7.715, 6.464, 17.541], [8.62, 0.769, 10.06], [8.7, 7.069, 12.404], [4.967, 1.455, 16.148], [9.396, 10.154, 13.481], [5.996, 7.104, 13.765], [5.476, 2.962, 17.511], [1.084, 10.037, 17.608], [7.511, 1.721, 12.411], [5.29, 8.17, 16.789], [10.14, 6.619, 16.842], [2.774, 3.53, 14.227], [6.923, 4.658, 15.91], [2.967, 2.084, 15.401], [2.127, 2.921, 12.617], [8.154, -0.06, 15.925], [6.678, 7.581, 15.401]]}, "run_times": ["melt and quench of 2 cells with the learned potential PET-MAD, 64 runs (164 atoms): 2,065 to 4,685 s each on 4 vCPUs (AMD EPYC, Intel Xeon).", "r²SCAN relaxation, 128 runs (164 atoms): 97 to 764 s each on 16 vCPUs (AMD EPYC, Intel Xeon).", "HSE06 single point, 4 runs (164 atoms): 404 to 773 s each on 16 vCPUs (AMD EPYC, Intel Xeon)."]}